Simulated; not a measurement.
{"formula": "LaIr3Ge2", "space_group": "P6/mmm", "property": "surface energy and work function", "of": {"face": "(1 0 -1 0)", "termination": "half a plane of Ir, with Ge at 0.82 Å beneath it as cut"}, "method": {"name": "r²SCAN on a slab", "program": "dft", "known_error": "In our r²SCAN tests, work functions were 0.2 eV too low on average and up to 0.7 (37 faces of 16 crystals), and five elements' mean surface energies within 21% of measurement; compounds' are untested."}, "notes": ["The surface stress is rough: in our test on one face of a metal, it went from 0.8 to 1.9 N/m with the mesh and the thickness.", "The cut leaves half of one plane on each side, and a face that ends in a whole plane can have very different values.", "The cut breaks 18.5 Ir–Ge (2.51 Å), 18.5 La–Ir (3.42 Å), 9.3 Ir–Ir (2.84 Å) and 9.3 La–Ge (3.28 Å) bonds per nm², for the two new faces together.", "The slab is bare and stoichiometric. A learned potential (PET-OMat) chose its cut and starting positions, from which r²SCAN relaxed it. A reconstruction may have been missed, and no other thickness was tried.", "The values leave out spin–orbit coupling."], "structure": {"cell": {"a": 5.685, "c": 3.794}, "sites": [["La", "1a", 0, 0, 0], ["Ir", "3g", 0.5, 0, 0.5], ["Ge", "2c", "1/3", "2/3", 0]], "relaxed_in": "r²SCAN", "starting_structure": "a calculated one from the Materials Project", "slab": {"atoms": 36, "thickness_A": 14.8, "surface_cell": {"a": 5.69, "b": 7.59, "gamma": 90.0}}}, "values": {"surface_energy_J_per_m2": 1.76, "work_function_eV": 4.92, "tensile_surface_stress_averaged_over_directions_N_per_m": 1.8, "outer_atoms_move_out_from_slab_middle_A": {"Ir": -0.4}}, "ground_state": {"method": "r²SCAN", "program": "dft", "energy_above_hull_meV_per_atom": 9, "magnetic_order": "none"}, "notes_on_the_results": {"notes": ["Another cut of this face gives 1.94 J/m², as the mean of its two sides.", "Another cut of this face gives 1.81 J/m²."]}, "run_times": {"this_property": ["The learned potential PET-OMat, first guess at the structure, which DFT may not use (6 atoms): 9 s on 4 vCPUs (Intel Xeon).", "The learned potential PET-OMat, screening and relaxations of candidate slabs, 4 runs (at most 112 atoms): from 40 s (1 face) to 2.0 min (11 faces) on 16 vCPUs, summing to 4.3 min.", "r²SCAN relaxation in a fixed cell, 6 runs (cell with vacuum): from 35 s (18 atoms, 70 k-points, 5 steps) to 2.4 min (60 atoms, 18 k-points, 6 steps) on 16 vCPUs (AMD EPYC), summing to 8.1 min.", "r²SCAN single point, 8 runs: from 25 s (12 atoms, 1,080 k-points) to 2.7 min (60 atoms, 32 k-points, cell with vacuum) on 16 vCPUs (AMD EPYC), summing to 10 min.", "r²SCAN single point, 3 runs: from 47 s (6 atoms, 2,100 k-points) to 11 min (12 atoms, 928 k-points) on 4 vCPUs, summing to 13 min.", "Together these used 6.9 vCPU-hours.", "These runs were for 6 cuts of its faces together."]}}